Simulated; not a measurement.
{"formula": "SbO2F", "space_group": "Cc", "property": "elastic stiffness", "method": {"name": "r²SCAN, from the stresses under strains of about 1% with the atoms relaxed, at 0 K", "program": "dft", "known_error": "In our tests of r²SCAN on semiconductors and insulators without moments, the bulk modulus was typically 6% from the measured one (167 crystals), and the shear modulus 4%, mostly too high (57)."}, "notes": ["The constants are the independent ones, in Voigt's notation, with x along a and y in the plane of a and b.", "The first three moduli are a polycrystal's, as Hill's means of Reuss's and Voigt's bounds, and they give the sound speeds and the Debye temperature. The hydrostatic bulk modulus is a single crystal's, in the limit of zero pressure. The minimum conductivity is Cahill's estimate of what vibrations alone would carry in the same solid fully disordered, at high temperature, and isn't the crystal's.", "An elastically stable crystal can still have unstable vibrations.", "The values leave out spin–orbit coupling.", "The remaining notes are on the crystal's structure and ground state.", "The gap in r²SCAN is typically 20 to 30% too narrow, by our tests."], "caution": "Some of these results are doubtful; see the notes after them.", "structure": {"cell": {"a": 8.618, "b": 5.17, "c": 5.468, "beta": 124.58}, "sites": [["Sb", "4a", 0, 0.2185, 0], ["O", "4a", 0.0665, 0.0781, 0.7489], ["O", "4a", 0.2403, 0.3804, 0.2622], ["F", "4a", 0.4315, 0.0559, 0.7495]], "relaxed_in": "r²SCAN", "starting_structure": "a calculated one from the Materials Project"}, "values": {"bulk_modulus_GPa": 73.5, "shear_modulus_GPa": 67.5, "young_modulus_GPa": 155, "poisson_ratio": 0.15, "elastically_stable": true, "elastic_constants_GPa": {"C11": 152, "C12": -10.5, "C13": 67.9, "C22": 136, "C23": 63.1, "C33": 199, "C44": 98.7, "C55": 116, "C66": 74.0, "C15": 62.6, "C25": -50.6, "C35": 26.8, "C46": -43.5}, "density_g_per_cm3": 5.72, "hydrostatic_bulk_modulus_GPa": 66.2, "bulk_modulus_bounds_GPa": [66.2, 80.8], "shear_modulus_bounds_GPa": [52.8, 82.2], "universal_anisotropy_index": 3.0, "bulk_over_shear_modulus": 1.09, "young_moduli_along_x_y_z_GPa": [103, 84.6, 128], "linear_compressibilities_along_x_y_z_per_TPa": [7.29, 7.56, 0.23], "longitudinal_sound_speed_km_per_s": 5.35, "transverse_sound_speed_km_per_s": 3.44, "mean_sound_speed_km_per_s": 3.77, "debye_temperature_K": 483, "minimum_lattice_thermal_conductivity_W_per_m_K": 1.3}, "ground_state": {"method": "r²SCAN", "program": "dft", "energy_above_hull_meV_per_atom": 24, "magnetic_order": "none"}, "notes_on_the_results": {"notes": ["The crystal is so anisotropic that its polycrystal's shear modulus, and what follows from that, is only a rough guide.", "The remaining notes are on the crystal's structure and ground state.", "The crystal lies 24 meV per atom above another structure of this formula, one from our own calculations in space group P2_1/c, whose strongest bonds, judged by their lengths, form layers."]}, "run_times": {"this_property": ["r²SCAN relaxation in a fixed cell for the elastic constants, 9 runs (8 atoms, 192 k-points): from 21 s (3 steps) to 1.7 min (6 steps) on 4 vCPUs, summing to 6.5 min."]}}